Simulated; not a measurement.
{"formula": "MnIn2F8", "space_group": "C2/m", "property": "relaxed structure and formation energy", "method": {"name": "r²SCAN+U (U = 1.7 eV on Mn)", "program": "dft", "known_error": "On oxides and halides with a U in our tests, it missed measured formation enthalpies by 0.03 eV per atom and volumes by 1% on average. Its competing phases and elements may have used one too. Put on one zero, their energies agreed within 0.13 meV per atom in nine of ten, but about one magnetic run in fifty ended in another state."}, "notes": ["A learned potential took the relaxation's first steps, and DFT finished it. No distortion of lower symmetry was looked for, except any that an order of spins or orbitals brings, so the crystal may be unstable against one.", "The hull is built from a list of measured and predicted phases of these elements, in the same method. Most of those were relaxed by a learned potential and then loosely by DFT, which in a few left the potential's cell as it was.", "The energies of the metals with a U, and of O₂, F₂ and Cl₂, each have a shift that is fitted to measured formation enthalpies.", "In our tests on fluorides of Cr and Co, the method favoured the metal's higher valence by about 0.2 eV per metal atom, which bears on the energy above the hull.", "A label such as F1 counts that element's sites, in the structure's order.", "The formation energy is relative to Mn's fitted energy, tetragonal In and F₂'s fitted energy.", "Our list of phases has no other structure of this formula, so none was compared.", "Its gap is called direct or indirect in the zone of the magnetic cell, which is twice as large as the crystal's primitive cell and folds its bands.", "In our tests on five chlorides and bromides, the gap in r²SCAN with a U was up to 1.5 eV too narrow. We have tested no fluoride, whose gap may be several eV too narrow.", "r²SCAN+U can choose the wrong magnetic order, or give one to a crystal that really has none."], "structure": {"cell": {"a": 8.867, "b": 6.678, "c": 5.153, "beta": 104.16}, "sites": [["Mn", "2a", 0, 0, 0], ["In", "4i", 0.3201, 0, 0.5631], ["F", "4i", 0.1661, 0, 0.7964], ["F", "4i", 0.4361, 0, 0.252], ["F", "8j", 0.1455, 0.1939, 0.2988]], "relaxed_in": "r²SCAN+U (U = 1.7 eV on Mn)", "before_relaxation": {"source": "a calculated one from the Alexandria database", "space_group": "C2/m", "cell": {"a": 8.972, "b": 6.793, "c": 5.24, "beta": 104.09}, "sites": [["Mn", "2a", 0, 0, 0], ["In", "4i", 0.3195, 0, 0.5627], ["F", "4i", 0.1673, 0, 0.7989], ["F", "4i", 0.4367, 0, 0.2536], ["F", "8j", 0.145, 0.1934, 0.2984]]}}, "values": {"formation_energy_eV_per_atom": -2.835, "energy_above_hull_meV_per_atom": 21, "band_gap_eV": 2.14, "gap_is_direct": false, "least_direct_gap_eV": 2.33, "density_g_per_cm3": 4.9, "volume_Å3_per_atom": 13.45, "magnetic_order": "antiferromagnetic", "kind_of_order_is_decided_in_this_method": true, "net_moment_μB_per_formula_unit": 0.0, "dimensions_of_bonding": 3, "is_polar": false, "nearest_neighbours_Å": {"Mn–F": 2.01, "In–F": 2.03}, "neighbours": {"Mn": "6 F (2 at 2.01 and 4 at 2.18 Å) [MnF₆ octahedron, angles 73 to 107°]", "In": "7 F at 2.03 to 2.21 Å", "F1": "1 Mn at 2.01 Å and 1 In at 2.03 Å (Mn–F–In 175°)", "F2": "2 In at 2.11 and 2.14 Å (107° apart)", "F3": "2 In at 2.16 and 2.21 Å and 1 Mn at 2.18 Å"}, "shortest_distances_of_other_pairs_Å": {"In–In": 3.41, "Mn–In": 3.53}, "lowest_mixture_of_other_formulas": [{"formula": "InF3", "space_group": "R-3c", "share_of_atoms": 0.727, "formation_energy_eV_per_atom": -2.82, "structure_is_from": "the Materials Project"}, {"formula": "MnF2", "space_group": "P4_2/mnm", "share_of_atoms": 0.273, "formation_energy_eV_per_atom": -2.953, "structure_is_from": "the Materials Project"}], "energy_above_that_mixture_meV_per_atom": 21}, "notes_on_the_results": {"notes": ["Through its 6 F, Mn shares edges with 2 In, and corners with 6 In. Through its 7 F, In shares edges with 1 Mn and 3 In, and corners with 3 Mn.", "Occupations of the d shells' natural orbitals, out of 1 for each spin, with U = 1.7 eV on Mn: Mn, majority 1.00 × 3, 0.99, 0.98 and minority 0.08, 0.05, 0.03 × 2, 0.01."]}, "run_times": {"relaxation_and_ground_state": ["The learned potential PET-OMat, first guess at the structure, which DFT may not use (11 atoms): 9 s on 4 vCPUs (Intel Xeon).", "r²SCAN+U single point, 5 runs (spin-polarised): from 8 s (11 atoms, 64 k-points, light settings) to 20 s (11 atoms, 64 k-points) on 4 vCPUs (AMD EPYC), summing to 60 s.", "r²SCAN+U single point, 5 runs (spin-polarised): from 6 s (22 atoms, 32 k-points, light settings) to 16 s (22 atoms, 120 k-points) on 16 vCPUs (AMD EPYC), summing to 56 s.", "r²SCAN+U relaxation (11 atoms, 64 k-points, spin-polarised, 7 steps): 12 s on 16 vCPUs (AMD EPYC).", "r²SCAN+U single point with band energies, 2 runs (22 atoms, 120 k-points, spin-polarised): 12 s (bands at 10 k-points) and 28 s (bands at 75 k-points) on 16 vCPUs (AMD EPYC).", "Together these used 33 vCPU-minutes."]}}